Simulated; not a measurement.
{"material": "amorphous Ta₅₆Ti₃₇Nb₇ oxide", "nominal_atomic_percent": {"Nb": 2.11, "O": 69.83, "Ta": 16.89, "Ti": 11.16}, "how_its_cells_were_made": "The learned potential PET-MAD-S 1.6 cooled 6 melts of about 98 atoms (starting temperature 3600 to 4500 K) at 79 to 99 K/ps, with its pressure corrected to DFT's, to 45% of their starting temperature, and then to 300 K in a few ps. VASP, in r²SCAN+rVV10 without spin, then relaxed each glass's atoms and volume at 0 K. Springs kept the hot anions from pairing. So fast a quench leaves more disorder than a real glass has, and the composition may really crystallise or unmix.", "cell": "Number 5 of 6. One cell's values scatter about the glass's.", "atoms_in_the_cell": {"Nb": 2, "O": 72, "Ta": 18, "Ti": 11}, "structure": {"method": "A learned potential's quench, last relaxed in r²SCAN+rVV10 by our DFT code.", "cubic_cell_side_angstrom": 11.183, "positions_angstrom": {"Nb": [[8.4, 2.54, 6.89], [8.1, 10.55, 10.09]], "O": [[1.36, 10.42, 7.17], [3.12, 4.59, 2.61], [6.88, 1.2, 7.01], [9.85, 3.42, 5.96], [6.37, 9.73, 9.84], [3.02, 7.04, 3.07], [8.25, 9.0, 0.33], [3.33, 10.3, 5.79], [8.43, 2.22, 2.15], [0.27, 8.43, 10.86], [2.38, 5.47, 9.04], [9.67, 5.92, 4.56], [8.41, 3.1, 8.69], [1.82, 8.25, 8.76], [11.16, 5.96, 10.11], [0.47, 8.55, 3.97], [5.79, 5.66, 5.64], [9.88, 10.71, 10.86], [1.07, 1.46, 1.11], [6.44, 7.14, 10.53], [0.46, 6.04, 2.76], [6.94, 7.88, 7.82], [4.47, 8.58, 7.53], [10.7, 0.89, 8.51], [7.54, 7.31, 5.51], [9.11, 7.61, 8.99], [0.45, 10.14, 1.7], [7.45, 11.07, 4.39], [6.91, 8.77, 2.8], [2.25, 7.66, 5.87], [7.21, 3.59, 6.0], [6.33, 9.63, 6.02], [3.32, 1.72, 2.36], [6.98, 0.09, 1.64], [1.57, 2.07, 9.42], [7.92, 6.33, 1.75], [5.76, 3.71, 9.32], [10.25, 2.14, 11.08], [9.94, 4.32, 1.72], [5.09, 7.55, 1.48], [7.74, 4.12, 0.33], [3.55, 3.54, 7.9], [5.89, 2.41, 3.08], [4.04, 0.24, 0.63], [5.52, 5.02, 1.98], [1.95, 1.8, 6.3], [9.37, 9.91, 2.7], [1.57, 3.89, 0.41], [1.02, 5.45, 5.21], [0.05, 10.91, 5.29], [5.0, 6.29, 8.12], [4.81, 10.86, 3.24], [7.51, 1.09, 10.3], [2.33, 6.9, 0.44], [9.21, 0.81, 6.27], [0.57, 4.14, 7.57], [3.98, 8.56, 10.14], [9.25, 9.26, 6.41], [10.86, 6.9, 7.23], [8.77, 5.63, 6.86], [0.58, 3.08, 3.06], [4.02, 5.17, 10.98], [7.8, 4.6, 3.54], [1.78, 11.14, 3.51], [10.23, 0.92, 3.01], [5.9, 2.45, 0.58], [1.7, 10.72, 10.7], [10.02, 7.59, 1.76], [4.93, 8.13, 4.7], [2.78, 9.31, 1.39], [10.77, 9.44, 8.59], [8.43, 10.59, 8.28]], "Ta": [[10.34, 2.44, 1.77], [5.91, 9.65, 4.09], [2.12, 3.17, 2.05], [6.85, 3.74, 2.11], [10.53, 10.66, 7.22], [4.24, 4.9, 9.05], [5.31, 1.03, 1.79], [2.67, 8.93, 7.08], [2.31, 11.18, 1.57], [1.47, 6.97, 4.07], [6.99, 7.74, 1.1], [3.93, 6.1, 1.57], [9.72, 5.92, 2.66], [5.72, 7.42, 6.31], [10.97, 7.58, 9.05], [2.26, 8.82, 10.83], [7.19, 2.97, 10.2], [10.72, 5.1, 6.3]], "Ti": [[1.61, 5.46, 10.65], [7.63, 10.88, 6.47], [11.1, 10.29, 3.5], [8.68, 7.58, 7.13], [8.38, 0.32, 2.85], [0.3, 1.0, 10.2], [1.87, 2.87, 7.8], [7.6, 5.31, 5.3], [10.18, 9.19, 0.94], [5.6, 8.19, 9.31], [1.93, 0.2, 5.47]]}}, "density": {"method": "The volume that VASP's r²SCAN+rVV10 gave after the learned potential's quench.", "known_error": "It was 4% from the measured density (root mean square) in 45 oxide glasses and dense films.", "g_per_cm3": 6.08}, "thermal_conductivity": {"method": "Calculated by the harmonic theory of Allen and Feldman, in r²SCAN+rVV10 without spin, by our plane-wave PAW DFT code. That relaxed the cell's atoms again at its volume, to 0.003 eV/Å, and found its force constants by perturbation theory, at 500 eV and Γ. They were interpolated to 4×4×4 wavevectors, with the long-ranged forces of the Born charges. A mode's diffusivity sums its couplings to the others by the heat flux, and we gave that sum's delta function a Gaussian's standard deviation of 1.1 meV, which is four spacings of the lower half of the modes. The modes have Bose–Einstein statistics, and the structure is frozen at every temperature. Anharmonicity, the long free paths of sound waves, any electrons' heat and a film's interfaces are left out.", "known_error": "It usually reads low, and it failed its check on films. For about 55 bulk oxide glasses at room temperature, it gave a median 0.8 of the measured value, and 0.65 to 1.1 for eight in ten. About a quarter of those were measured as diffusivities, which we multiplied by our own heat capacities. For 19 oxide and nitride films the median was 0.8 too, but that range was 0.5 to 1.6, and it predicted the changes between one laboratory's films no better than assuming none. In–Zn and In–Ga–Zn oxides read 0.45 to 0.75, and no oxide of Hf or Zr could be checked. Other temperatures are nearly unchecked, and the cold values can be much lower still, as Si₃N₄'s was at 100 K.", "at_300_k_w_per_m_k": 0.699, "along_x_y_and_z_at_300_k_w_per_m_k": [0.697, 0.749, 0.65], "by_temperature_w_per_m_k": {"100 K": 0.347, "150 K": 0.48, "200 K": 0.577, "250 K": 0.647, "300 K": 0.699, "400 K": 0.765, "500 K": 0.803, "600 K": 0.826}}, "dielectric_response": {"method": "Perturbation theory in r²SCAN+rVV10 by our DFT code, on a shifted 2×2×2 mesh, with the ions' part from the harmonic modes at Γ. One soft mode can dominate that part in a cell.", "known_error": "These weren't themselves checked against measurements. In 356 oxide cells both constants were a median 2% above those of a method in VASP, whose static constant erred by about 25% against measured oxides. That one was 1.6 to 1.8 times too high for five of nine films with much La or Zr, and only 0.4 to 0.6 of the four highest measured constants, those of Nb₂O₅, SrTa₂O₆, LaLuO₃ and a bismuth borate.", "electronic_dielectric_constant": 4.51, "static_dielectric_constant": 20.0, "mean_born_charges_e": {"Nb": 5.96, "O": -2.49, "Ta": 6.25, "Ti": 4.99}}, "run_times": ["r²SCAN+rVV10 relaxation, perturbation theory with a field and Allen–Feldman sums in our DFT code (103 atoms): 526 s on 16 vCPUs (AMD EPYC)."]}